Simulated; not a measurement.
{"formula": "SeOF2", "space_group": "Pca2_1", "property": "relaxed structure and formation energy", "method": {"name": "r²SCAN+rVV10", "program": "dft", "known_error": "On crystals of molecules or chains in our tests, it missed measured formation enthalpies by 0.07 eV per atom and volumes by 3% on average; but in 131 F-rich crystals, r²SCAN+rVV10, mostly without a U, made every volume smaller than the measured one, by 6% on average. Its competing phases and elements may have used any of our builds. Put on one zero, their energies agreed within 0.13 meV per atom in nine of ten, but about one magnetic run in fifty ended in another state."}, "notes": ["A learned potential took the relaxation's first steps, and DFT finished it. No distortion of lower symmetry was looked for, except any that an order of spins or orbitals brings, so the crystal may be unstable against one.", "The hull is built from a list of measured and predicted phases of these elements, in the same method. Most of those were relaxed by a learned potential and then loosely by DFT, which in a few left the potential's cell as it was.", "The cohesive energy is relative to free atoms, and not to free molecules.", "A label such as F1 counts that element's sites, in the structure's order.", "In a crystal of molecules, the gap in r²SCAN+rVV10 was typically 35 to 45% narrower than by G₀W₀ in our tests."], "values": {"formation_energy_eV_per_atom": -1.471, "energy_above_hull_meV_per_atom": 0, "cohesive_energy_eV_per_atom": 3.3, "band_gap_eV": 4.47, "gap_is_direct": true, "least_direct_gap_eV": 4.47, "density_g_per_cm3": 3.59, "volume_Å3_per_atom": 15.36, "magnetic_order": "none", "dimensions_of_bonding": 0, "is_polar": true, "nearest_neighbours_Å": {"Se–O": 1.62, "Se–F": 1.73}, "neighbours": {"Se": "1 O at 1.62 Å and 2 F at 1.73 and 1.75 Å [SeOF₂ trigonal pyramid]", "O": "1 Se at 1.62 Å", "F1": "1 Se at 1.75 Å", "F2": "1 Se at 1.73 Å"}, "lowest_mixture_of_other_formulas": [{"formula": "Se2O3F2", "space_group": "P-1", "share_of_atoms": 0.583, "formation_energy_eV_per_atom": -1.143, "structure_is_by_analogy": true}, {"formula": "SeF4", "space_group": "P2_12_12_1", "share_of_atoms": 0.417, "formation_energy_eV_per_atom": -1.834, "structure_is_from": "the Materials Project"}], "energy_above_that_mixture_meV_per_atom": -40}, "measured": ["Measured at 238 K: a = 5.650 Å, b = 7.460 Å and c = 6.240 Å (Journal of the Chemical Society. Dalton Transactions, Inorganic Chemistry, page 2433, 1976; COD 4031233). The relaxed volume is 6.6% smaller. In the measured cell, the relaxed fractional coordinates put every atom within 0.18 Å of its measured place. One Se atom's 2 nearest F in the measured crystal lie at a mean of 1.70 Å, and in the relaxed one the same atoms lie at a mean of 1.74 Å. Either the calculation or the measurement may be at fault, since published coordinates are often much less sure than the cell.", "Measured: volume 16.44 Å³/atom (diffraction)."], "structure": {"cell": {"a": 5.488, "b": 7.387, "c": 6.062}, "sites": [["Se", "4a", 0.0385, 0.1881, 0], ["O", "4a", 0.2529, 0.088, 0.1362], ["F", "4a", 0.1251, 0.7174, 0.7205], ["F", "4a", 0.1737, 0.3956, 0.9456]], "relaxed_in": "r²SCAN+rVV10", "before_relaxation": {"source": "a measured one from the Crystallography Open Database", "space_group": "Pca2_1", "cell": {"a": 5.65, "b": 7.46, "c": 6.24}, "sites": [["Se", "4a", 0.038, 0.1917, 0], ["O", "4a", 0.246, 0.095, 0.135], ["F", "4a", 0.117, 0.727, 0.716], ["F", "4a", 0.15, 0.399, 0.967]]}}, "notes_on_the_results": {"notes": ["Its volume ends 7% smaller than in the measured structure from which it began. The calculation leaves out thermal and zero-point expansion.", "The strongest bonds, judged by their lengths, form separate SeOF₂ groups, and the shortest contact between those is Se–O at 2.59 Å.", "The formation energy is relative to trigonal Se, O₂ molecules and F₂ molecules.", "Learned potentials relaxed some other structures of this formula and put them higher, and DFT didn't calculate them. The nearest is in space group P2_1, and is estimated to lie about 65 meV per atom higher.", "The relaxed crystal is itself among the listed phases, one from the Materials Project, and the Materials Project or the COD lists a sample in its space group.", "No moments survive from a start with parallel spins.", "The band gap is direct, at Γ."]}, "run_times": {"relaxation_and_ground_state": ["r²SCAN+rVV10 single point (16 atoms, 36 k-points, spin-polarised): 22 s on 4 vCPUs (AMD EPYC).", "r²SCAN+rVV10 relaxation, 2 runs (16 atoms): 11 s (160 k-points, 2 steps) and 15 s (36 k-points, 10 steps) on 16 vCPUs (AMD EPYC).", "r²SCAN+rVV10 single point with band energies (16 atoms, 36 k-points, bands at 72 k-points): 10 s on 16 vCPUs (AMD EPYC).", "r²SCAN+rVV10 single point with band energies (16 atoms, 36 k-points, bands at 4 k-points): 11 s on 4 vCPUs (AMD EPYC).", "Together these used 12 vCPU-minutes."]}}